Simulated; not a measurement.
{"formula": "Sr5Cr3O12F", "space_group": "P6_3", "property": "magnetic ground state among collinear orders", "method": {"name": "r²SCAN+U (U = 1 eV on Cr)", "program": "dft", "known_error": "On oxides and halides with a U in our tests, it told rightly whether a magnet has a net moment or is an antiferromagnet in 158 of 184, missed measured ordered moments by 0.3 μB on average, and gave an order to 10 of 11 that really have none. Its competing phases and elements may have used any of our builds. Put on one zero, their energies agreed within 0.13 meV per atom in nine of ten, but about one magnetic run in fifty ended in another state."}, "notes": ["The moments are spins alone, and a site's is that within a sphere whose radius is about 0.4 of its atom's shortest bond.", "With a U, an order of the d orbitals can distort a crystal far more than it really does."], "caution": "Some of these results are doubtful; see the notes after them.", "structure": {"cell": {"a": 9.953, "c": 7.435}, "sites": [["Sr", "2b", "1/3", "2/3", 0], ["Sr", "2b", "1/3", "2/3", 0.5], ["Sr", "6c", 0.0095, 0.2496, 0.2525], ["Cr", "6c", 0.0303, 0.3993, 0.7533], ["O", "6c", 0.0859, 0.3355, 0.5723], ["O", "6c", 0.0965, 0.3513, 0.9376], ["O", "6c", 0.1277, 0.5967, 0.7479], ["O", "6c", 0.1663, 0.6869, 0.2521], ["F", "2a", 0, 0, 0.2683]], "relaxed_in": "r²SCAN+U (U = 1 eV on Cr)", "starting_structure": "a calculated one from the Materials Project"}, "values": {"magnetic_order": "ferromagnetic", "kind_of_order_is_decided_in_this_method": false, "net_moment_μB_per_formula_unit": 3.0, "magnetisation_T": 0.11, "site_moments_μB": {"Cr": 0.77}, "list_of_orders": [{"order": "parallel spins", "energy_meV_per_magnetic_atom": 0}, {"order": "spins opposed in 2/3 of the Cr–Cr pairs at 4.41 Å, 2/3 at 4.95 Å and none at 5.34 Å", "energy_meV_per_magnetic_atom": 0.8}, {"order": "spins opposed in 1/3 of the Cr–Cr pairs at 4.41 Å, 1/3 at 4.95 Å and 1/3 at 5.34 Å", "energy_meV_per_magnetic_atom": 0.9}, {"order": "spins opposed in 1/3 of the Cr–Cr pairs at 4.41 Å, none at 4.95 Å and 1/3 at 5.34 Å", "energy_meV_per_magnetic_atom": 1.0}, {"order": "spins opposed in all of the Cr–Cr pairs at 4.41 Å, 2/3 at 4.95 Å and 1/3 at 5.34 Å", "energy_meV_per_magnetic_atom": 1.3}]}, "ground_state": {"method": "r²SCAN+U", "program": "dft", "energy_above_hull_meV_per_atom": 0}, "notes_on_the_results": {"notes": ["By their coarse meshes of k-points, the list's energies can be several meV off.", "The crystal's relaxation moved far from the starting structure.", "The crystal's relaxation began in space group P6_3/m with 42 atoms in the primitive cell, and didn't keep that symmetry.", "The magnetic order is undecided, since the lowest states are too close to rank with confidence. One of them has opposed spins and no net moment, and the values are for another.", "This is the lowest state found from 14 collinear starts. The list's distances and energies, per Cr, are from rougher runs with fewer k-points, on the structure relaxed from parallel spins. With the full k-points, and relaxed only where that promised a gain, the best other state lies 0.8 meV per Cr higher. The gap depends on the order: in r²SCAN+U and on the same k-points, another state, with opposed spins and no net moment, has a gap that is 0.11 eV wider. The list leaves out further states, from +1.2 up.", "The electrons with a U may settle in several states, and this is the lowest that a search found in this cell. The orbitals with a U have less symmetry than the starting structure, and the atoms were free to follow.", "In our tests on oxides of tetravalent or pentavalent Cr, so narrow a gap in r²SCAN with a U was typically a quarter of HSE06's. So it may be several times too narrow, though the only one that we could set against measurement was too wide."]}}